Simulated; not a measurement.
{"formula": "SmCoC2", "space_group": "Cc", "property": "magnetic moments under pressure", "method": {"name": "r²SCAN, from cells of slightly less and more volume with the shape and atoms relaxed, at 0 K", "program": "our DFT code", "known_error": "In our tests of r²SCAN on three strongly magnetic metals, the net moment's fall with pressure was within 12% of the measured one in two of them, but three times too small in YFe₂, and in 29 crystals whose d ln m/d ln V was 1 or more, another meta-GGA found no magnetic order in half, and typically differed by a factor of two in the rest; none of those tests used our PAW files with 4f in the core."}, "notes": ["The remaining notes are on the crystal's structure and ground state.", "Sm is calculated as trivalent, with its 4f electrons held in the core, so their moment and levels are left out. Its PAW file is pslibrary's, regenerated with an added f projector that was set by agreement with VASP."], "caution": "The crystal's structure or ground state is in some doubt; see the notes after the results.", "values": {"log_moment_slope_with_log_volume": 4.88, "hydrostatic_bulk_modulus_GPa": 175}, "structure": {"cell": {"a": 5.275, "b": 5.281, "c": 7.324, "beta": 101.41}, "sites": [["Sm", "4a", 0, 0.0711, 0], ["Co", "4a", 0.0564, 0.4301, 0.6952], ["C", "4a", 0.3281, 0.1816, 0.7736], ["C", "4a", 0.4828, 0.0752, 0.9281]], "relaxed_in": "r²SCAN", "starting_structure": "a calculated one from the Materials Project"}, "ground_state": {"method": "r²SCAN", "program": "our DFT code", "energy_above_hull_meV_per_atom": 0, "magnetic_order_without_4f_moments": "antiferromagnetic", "kind_of_order_is_decided_in_this_method": false}, "notes_on_the_results": {"notes": ["With 2% less and more volume (steps of 0.02 in ln V), and the shape and atoms relaxed, in the same magnetic order, the pressure changes by +3.66 and −3.34 GPa, which is a bulk modulus of 175 GPa. Each 1% of volume changes a by 0.37%, b by 0.38% and c by 0.26%, and the angles too.", "The integral of the spin density's size, which is 0.11 μB per atom, changes by −9.77% when squeezed and by +9.76% when stretched, so d ln m/d ln V is 4.88.", "The remaining notes are on the crystal's structure and ground state.", "The magnetic order is undecided, since the lowest states are too close to rank with confidence. Only some starts reach its moments, and DFT often gives such a metal moments that the real one lacks, so this one's may not be real."]}, "run_times": {"this_property": ["Our DFT code, r²SCAN relaxation in a fixed cell, 7 runs (16 atoms, 450 k-points, spin-polarised): from 44 s (1 step) to 1.9 min (4 steps) on 16 vCPUs (AMD EPYC), summing to 9.3 min."]}}